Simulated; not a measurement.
{"formula": "Y2SnSe4", "space_group": "Cmcm", "property": "refractive index and optical absorption", "method": {"name": "r²SCAN+rVV10 by independent particles, moved to HSE06's gap, without excitons, local fields, phonons or spin–orbit coupling", "program": "dft", "known_error": "In our tests on 54 crystals with direct gaps over 1.2 eV, it missed the refractive index measured below the gap by 3% on average, while Abbe numbers were about a quarter too high, and absorption near the edge was often only half the measured."}, "notes": ["The onsets share the error of HSE06's gap. In our tests on 150 semiconductors to which it gave 1 to 4 eV, HSE06 missed the measured gap by 0.3 eV on average, and was up to about 1 eV too narrow in ionic ones.", "Coordinates of k are in the reciprocal axes of the conventional cell.", "The remaining notes are on the crystal's structure and ground state.", "The gap in r²SCAN+rVV10 is typically 20 to 30% too narrow, by our tests."], "caution": "Some of these results are doubtful; see the notes after them.", "structure": {"cell": {"a": 4.073, "b": 13.429, "c": 13.965}, "sites": [["Y", "8f", 0, 0.3629, 0.066], ["Sn", "4c", 0, 0.1016, 0.25], ["Se", "4a", 0, 0, 0], ["Se", "4c", 0, 0.455, 0.25], ["Se", "8f", 0, 0.2711, 0.6174]], "relaxed_in": "r²SCAN+rVV10", "starting_structure": "a calculated one from the Alexandria database"}, "values": {"refractive_index_at_long_wavelengths": 2.87, "electronic_permittivity": 8.23, "refractive_index_at_589_nm": 3.31, "refractive_index_at_589_nm_by_polarisation": {"along a": 3.35, "along b": 3.38, "along c": 3.19}, "birefringence_at_long_wavelengths": 0.19, "birefringence_at_589_nm": 0.183, "abbe_number": null, "onset_of_direct_absorption_at_1_per_μm_eV": 2.1, "onset_above_band_gap_eV": 0.57, "onset_of_direct_absorption_at_10_per_μm_eV": 2.85, "direct_absorption_at_589_nm_per_μm": 1.0, "efficiency_of_an_ideal_solar_cell_0.5_μm_thick_by_direct_absorption_percent": 13.2}, "ground_state": {"method": "r²SCAN+rVV10", "program": "dft", "energy_above_hull_meV_per_atom": 38, "magnetic_order": "none"}, "notes_on_the_results": {"notes": ["Every transition is moved up by 0.39 eV, which makes the least direct gap 2.05 eV, as in HSE06. The band gap in HSE06 is 1.54 eV, and without phonons nothing is absorbed between the two.", "The transition across r²SCAN+rVV10's least direct gap, at a point near k = (0, 0.84, 0), is weak: its Kane energy 2|p|²/m is 0.20 eV, as a mean over polarisations (0.00 along a, 0.46 along b and 0.14 along c). That is summed over the 2 transitions within about 0.03 eV of the lowest. The first transition at that point whose mean Kane energy is 1 eV or more lies 1.48 eV higher.", "Some polarisation reaches 1 per μm at 2.07 eV, and at 2.62 eV all of them do, a spread of 0.55 eV. By axis, it is first reached at 2.62 eV along a, 2.07 eV along b and 2.11 eV along c.", "Up to 9 eV, the mean ε₂, smoothed by 0.1 eV, has a peak of 15 at 4.5 eV.", "Light of 589 nm lies above the direct gap, so the index there is the real part of a complex one, which we haven't tested and which can change fast with the wavelength. The mean index rises by 0.3635 from 656 to 486 nm, for an Abbe number of 6.3, which doesn't count, since the crystal absorbs at or near those wavelengths.", "Sunlight (AM1.5G) offers 27.8 mA/cm² above the band gap of 1.54 eV, of which a film 500 nm thick on a mirror, with no reflection at its front, absorbs 11.8 by direct transitions. With only the radiative loss of a perfect absorber with that gap, a film's efficiency would be 13.2%. With so indirect a gap a real film also absorbs with a phonon's help, as silicon does, and could be far more efficient."]}, "run_times": {"this_property": ["HSE06 single point with band energies (14 atoms, 40 k-points, bands at 4 k-points): 32 s on 16 vCPUs (AMD EPYC).", "r²SCAN+rVV10 single point with independent-particle optics (14 atoms, 48 k-points, 24-point k-mesh for the optics, 189 bands, k·p interpolation between the k-points): 81 s on 4 vCPUs (AMD EPYC).", "r²SCAN+rVV10 single point with independent-particle optics (14 atoms, 48 k-points, 1 k-point for the optics, 46 empty bands): 34 s on 4 vCPUs (AMD EPYC).", "Together these used 16 vCPU-minutes."]}}